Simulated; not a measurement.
{"formula": "Rh2CuAl3", "space_group": "Cmmm", "property": "optical response and colour of a metal", "method": {"name": "r²SCAN", "program": "dft", "known_error": "In our tests on 21 metals, its reflectance near 633 nm missed the measured one by 4 percentage points in the median, but by 19 to 28 in copper, TiN and AuAl₂, and in an earlier test by 38 in VN."}, "notes": ["The spectrum is that of independent particles, without local fields or spin–orbit coupling. The free electrons' damping isn't calculated, but taken as 0.1 eV. The transitions between bands are smeared by 0.1 eV, and their lifetimes, which would smooth peaks and dips, are left out.", "A reflectance is a flat surface's at normal incidence, and the colour is that of its mirror reflection in daylight. They and ε are means over polarisations. The film is free-standing and has that mean ε, and the sunlight is AM1.5G. The sphere is far smaller than the wavelength, and a value for a range is a mean over photon energy. The dip is the lowest clear local minimum from 390 to 750 nm, and its place is only rough.", "The lowest plasmon is taken as the first energy at which ε₁ rises through zero with an ε₂ under 2, or under 5 if that zero is sharp. The strongest peak of energy loss can lie far higher. Over 8 eV ε₁ often grazes zero, so the plasmon can be many eV wide, and another zero could have counted. Its energy hasn't been tested against measurement."], "structure": {"cell": {"a": 4.211, "b": 12.699, "c": 2.957}, "sites": [["Rh", "4i", 0, 0.3358, 0], ["Cu", "2a", 0, 0, 0], ["Al", "2c", 0.5, 0, 0.5], ["Al", "4j", 0, 0.1678, 0.5]], "relaxed_in": "r²SCAN", "starting_structure": "a calculated one from the Alexandria database"}, "values": {"unscreened_plasma_energy_of_free_electrons_eV": 5.6, "least_unscreened_plasma_energy_over_polarisations_eV": 4.76, "polarisation_of_plasmon_and_onset": "along a", "lowest_plasmon_eV": 19.51, "interband_onset_eV": null, "reflectance_percent": {"450 nm": 36, "550 nm": 47, "633 nm": 53, "650 nm": 54}, "permittivity_at_633_nm": {"ε1": -4.1, "ε2": 10}, "dip_in_reflectance": {"wavelength_nm": 430, "reflectance_percent": 35}, "interband_ε2": {"0.5 eV": 51, "0.75 eV": 48, "1 eV": 32, "1.25 eV": 18, "1.5 eV": 13, "2 eV": 9.9, "3 eV": 8.5, "5 eV": 6.6}, "plasmonic_quality_−ε1/ε2_at_633_nm": 0.4, "colour_CIELAB": {"L*": 74, "a*": 2, "b*": 12, "C*": 13}, "sunlight_absorbed_by_an_opaque_piece_percent": 39, "daylight_through_a_10_nm_film_percent": 43, "width_of_hyperbolic_range_eV": 0.0, "absorption_of_a_small_sphere_in_water_um2_per_um3": {"400 to 700 nm": 24, "700 to 1350 nm": 6.0}, "mean_interband_ε2_from_800_to_2500_nm": 32}, "ground_state": {"method": "r²SCAN", "program": "dft", "energy_above_hull_meV_per_atom": 52, "magnetic_order": "none"}, "notes_on_the_results": {"notes": ["The free electrons' plasma energy is 5.60 eV (6.1 along a, 5.9 along b and 4.8 along c). The plasmon is given for light polarised along a, where the crystal conducts best. That polarisation's ε₁ first rises through zero at 2.87 eV, but with an ε₂ of 7.9 that is too damped to count as a plasmon. The lowest zero that is sharp, or has little loss, is the plasmon at 19.51 eV.", "Up to 8 eV, the mean ε₂ of the transitions between bands has a local peak of 10 at 3.8 eV. For light polarised along a, the ε₂ of the transitions between bands is already over 1 at 0.3 eV, the lowest energy that is looked at, so no onset is given. A clear window, in which it stays under 1 just above the plasmon, is looked for only where the plasmon lies under 5 eV.", "At 633 nm, by axis, ε is −6.1 + 11i along a, −4.7 + 9.8i along b and −1.7 + 9.4i along c. Depending on the polarisation, it reflects 58% along a, 54% along b and 45% along c, a contrast of 13 points.", "The absorption of a small sphere of it in water has no strong, clear peak between 0.5 and 5 eV. The sphere's plasmon needs ε₁ near −3.5 and a small ε₂.", "From 6.38 eV to 7.94 eV, ε₁ is negative for one polarisation and positive for another, and that is the widest of several such stretches. But to count as hyperbolic it has to be larger in size than ε₂ in both, and no such range is 0.05 eV wide. Within that stretch it comes nearest at 6.80 eV, where ε is −0.30 + 6.9i along a, 0.73 + 6.8i along b and 1.3 + 7.5i along c."]}, "run_times": {"this_property": ["r²SCAN single point with independent-particle optics (6 atoms, 720 k-points, 180-point k-mesh for the optics, 68 bands, k·p interpolation between the k-points): 55 s on 4 vCPUs (Intel Xeon)."]}}